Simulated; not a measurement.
{"material": "Cr₂N on ZnO(000-1)", "family": "contacts to zinc oxide and gallium oxide", "design": {"semiconductor": "ZnO", "face": "(000-1)", "contact": "Cr2N"}, "method": "Our DFT code. The contact is strained by up to 7% to fit the semiconductor's face, in up to eight orientations. For each, the learned potential PET-MAD searches where the two crystals end and how their outer atoms lie. Cells are ranked by its interface energy plus its energy for straining 1 nm of the contact. The lowest four, of those within 0.4 J/m² of the lowest, are relaxed in r²SCAN with PAW at 480 eV. Each alternates semiconductor and contact, with no vacuum and two interfaces, which are searched separately. Unless the face is polar, its barrier is the mean of the two. The electrostatic potential in the semiconductor's middle places the bulk's HSE06 band edges against r²SCAN's Fermi level, and the result is the mean over the cells. A cell's k-mesh is shifted to leave out the zone's centre and its other high-symmetry points, so that r²SCAN's narrow gap holds the Fermi level back less. VASP supplied the edges' small steps from the k-mesh to the true extrema, and the valence edge's rise by spin–orbit coupling.", "check_against_measurements": {"summary": "This method failed its comparison with measurements on such contacts. Against published electron barriers of 28 contacts on ZnO and β-Ga₂O₃, it was 0.57 eV off (root mean square), and 0.28 eV too low on average. The difference between two contacts was 0.75 eV off, which is worse than the 0.25 eV of predicting none, as it makes barriers vary with the metal far more than measured ones do. Compounds and interface energies are unchecked. That comparison came before the search was made to favour stoichiometric faces, and a rerun of most of its cases was still worse than predicting none. The calculated gaps of ZnO and β-Ga₂O₃ are only 2.50 and 4.19 eV, against a measured 3.35 (as quoted in Allen's thesis, University of Canterbury, 2008) and 4.88 (as quoted by Mock et al., Physical Review B 96, 245205, 2017), so hole barriers are probably too low. So these values are this method's, and aren't known to be a real contact's.", "properties": {}}, "no_result": "1 of its 1 cells gave no result, as their electrons didn't reach self-consistency, their distances or energies were impossible, or their runs were lost.", "run_times": ["structure search with the learned potential PET-MAD (220 atoms): 850 s on 16 vCPUs (AMD EPYC)."]}